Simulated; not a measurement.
{"fragment": "SiCl3N(CH3)2", "formula": "SiC2H6NCl3", "face": "TaSi₂(10-12)", "about": "Part of a network of reactions for the thermal atomic layer deposition of TaSi2 on itself. The slab was cut from the crystal at rev-vdW-DF2's lattice (a = 4.800, c = 6.586 Å), and is 7.6 Å thick, with its lowest 52% of atoms held and Si outermost. In rev-vdW-DF2 it had the lowest surface energy of 24 endings of 6 low-index faces that aren't polar, each in its smallest cell, at chemical potentials midway between those of the film's equilibria with its two neighbouring solids. In rev-vdW-DF2's tests of this slab with Cl, CO and an adatom, a finer k-mesh than the energies' moved an energy of adsorption by up to 0.009 eV (0.6%), a wider cell (where the site was the same) by 0.01 eV (0.7%), and more held layers by 0.06 eV (3.8%), where the percentages are of those energies' mean size.", "method": "Plane-wave PAW DFT. rev-vdW-DF2 made the structures and vibrations, from starts that learned potentials proposed, and r²SCAN+rVV10, optB88-vdW and RPBE are single points on those structures. optB88-vdW is close kin to rev-vdW-DF2, so their agreement shows little, and RPBE has no dispersion, so it binds large fragments too weakly. A star marks what is adsorbed. Each fragment is alone in its cell on a clean face, where a film that grows is crowded and rough. Energies are electronic, with no zero-point energy unless they say so. The slab is Ta27Si60, with its lowest 45 atoms held, in a cell of 1.53 nm² by 25 Å, with a dipole correction. Its k-mesh is 2×2 shifted for structures and 3×3 shifted for energies, which are extrapolated from a Gaussian smearing of 0.2 eV. Each energy had a search for lower electronic states. rev-vdW-DF2's also tested for a magnet, and the other methods have spin only where it found one. Free molecules and solids were relaxed in rev-vdW-DF2 too, in cells and meshes of their own, and each method has one cutoff for them and the slab. Atoms count as bonded within 1.22 times the sum of their covalent radii plus 0.1 Å, and hollows of different stacking aren't told apart. Wavenumbers are with the slab held still, so by the reduced mass the stretch of a bond to one of its atoms is too low, by up to about half where that atom is much the lighter.", "search": "The learned potential PET-MAD relaxed 112 starts, which were made by bringing the free molecule down onto the face, so a form that lies behind a barrier isn't among them. It then tried 96 changes to the lowest. Another learned potential relaxed 144 more starts. DFT relaxed 5 of the proposed structures.", "known_errors": ["Against 9 binding energies of H, O and small molecules on Ru, Rh and Ir, derived from measurements, the mean absolute error was 0.33 eV (29% of the mean size) in rev-vdW-DF2, 0.49 (43%) in r²SCAN+rVV10, 0.33 (29%) in optB88-vdW and 0.29 (25%) in RPBE. In rev-vdW-DF2, all of them were too strong. RPBE's error is mostly that of NH₃ and two alkanes, which it binds too weakly or not at all. In rev-vdW-DF2, 7 differences between them of over 0.2 eV (0.61 on average) were 25% off, and 100% had the right sign. So rev-vdW-DF2 missed our pass mark (0.2 eV and 25%, with differences under 50% off and 85% right in sign). Trends between faces are barely tested. No measured case had a halogen, a precursor or a large ligand, or was on Mo or a compound.", "A random 75 early fragments were searched again, about three times as hard and from another seed. In rev-vdW-DF2 that found a state over 0.1 eV lower (3% of a mean formation energy) in 6 of them, by at most 0.8 eV. The larger ones among them had had about 50 to 65 starts on PET-MAD, where later ones have 112."], "adsorption_energy_eV": {"reaction": "SiCl3N(CH3)2(g) → SiCl3N(CH3)2*", "rev-vdW-DF2": -0.73, "r²SCAN+rVV10": -0.75, "optB88-vdW": -0.85, "RPBE": 0.39, "range": "1.24 eV, 182% of their mean size (0.12 eV without RPBE)", "signs": "differ, but only by RPBE's"}, "formation_energy_eV": {"reaction": "2 CH4(g) + NH3(g) + SiH4(g) + 3 HCl(g) → SiCl3N(CH3)2* + 6 H2(g)", "rev-vdW-DF2": -1.82, "r²SCAN+rVV10": -1.76, "optB88-vdW": -2.06, "RPBE": 0.2, "range": "2.26 eV, 155% of their mean size (0.30 eV without RPBE)", "signs": "differ, but only by RPBE's"}, "desorption": {"about": "Whole, by detailed balance with an ideal gas, assuming that every collision sticks with no barrier, on 15 sites a nm². It may react sooner. The adsorbate's atoms vibrate harmonically on a rigid slab, with imaginary modes and those under 50 cm⁻¹ raised to that, which understates the entropy of what is loosely bound.", "°C": [200, 300, 400], "rev-vdW-DF2_zero_point_change_on_adsorbing_eV": 0.02, "free_energy_of_adsorption_at_10_Pa_eV": {"rev-vdW-DF2": [0.65, 0.92, 1.19], "r²SCAN+rVV10": [0.63, 0.9, 1.17], "optB88-vdW": [0.53, 0.8, 1.07]}, "log10_rate_constant_per_s": {"rev-vdW-DF2": [10.7, 11.8, 12.6], "r²SCAN+rVV10": [10.5, 11.7, 12.5], "optB88-vdW": [9.4, 10.8, 11.8], "range": [1.3, 1.0, 0.8]}, "unbound_at_this_structure_or_too_weakly_bound_for_a_rate_in": ["RPBE"]}, "in_rev-vdW-DF2": {"bonded": "no bond to the slab", "bonds_to_the_slab_Å": "none, and the nearest contact is 2.65 Å", "own_bonds_Å": {"C1–N5": 1.48, "N5–C6": 1.48, "N5–Si10": 1.75, "Si10–Cl11": 2.05, "Si10–Cl12": 2.04, "Si10–Cl13": 2.04}, "bader_charge_e": 0.02, "bader_charges_e": {"C1": 0.29, "N5": -1.41, "C6": 0.29, "Si10": 2.91, "Cl11": -0.73, "Cl12": -0.74, "Cl13": -0.74}, "work_function_eV": {"clean": 4.94, "with_it": 4.54}, "largest_move_of_a_slab_atom_Å": 0.09, "wavenumbers_cm-1": "22 25 31 46 49 58 128 147 159 182 187 212 224 231 319 333 377 443 577 599 669 917 1022 1073 1108 1127 1225 1388 1411 1420 1433 1436 1453 2906 2916 2973 2976 3027 3034", "poses_and_their_eV_above_it_on_the_structures_mesh": [["no bond to the slab", 0.0], ["no bond to the slab", 0.05]], "structure_Å": "C1 0.00 0.00 2.58; H2 0.53 0.74 1.95; H3 0.21 -1.00 2.17; H4 0.39 0.07 3.61; N5 -1.45 0.29 2.53; C6 -1.72 1.69 2.92; H7 -1.20 2.36 2.22; H8 -1.37 1.89 3.95; H9 -2.80 1.90 2.85; Si10 -2.45 -0.90 3.33; Cl11 -2.18 -0.80 5.36; Cl12 -4.41 -0.52 2.91; Cl13 -1.94 -2.77 2.69"}, "run_times": ["a search for a fragment's poses with the learned potential PET-MAD (100 atoms): 619 s on 16 vCPUs (AMD EPYC).", "relaxations with a learned potential, and not DFT (100 atoms): 30 s on one shared H100.", "rev-vdW-DF2 relaxation of a slab, 6 runs (87 to 100 atoms): 36 to 731 s each on 16 vCPUs (AMD EPYC, Intel Xeon).", "rev-vdW-DF2 single point on a slab, with a search for lower electronic states, 3 runs (87 to 100 atoms): 24 to 337 s each on 16 vCPUs (AMD EPYC).", "r²SCAN+rVV10 single point on a slab, with a search for lower electronic states, 2 runs (87 to 100 atoms): 135 to 421 s each on 16 vCPUs (AMD EPYC, Intel Xeon).", "optB88-vdW single point on a slab, with a search for lower electronic states, 2 runs (87 to 100 atoms): 43 to 130 s each on 16 vCPUs (AMD EPYC, Intel Xeon).", "RPBE single point on a slab, with a search for lower electronic states, 2 runs (87 to 100 atoms): 48 to 126 s each on 16 vCPUs (AMD EPYC).", "rev-vdW-DF2 force constants of an adsorbate by finite differences in the DFT code, 3 runs (100 atoms): 515 to 715 s each on 16 vCPUs (AMD EPYC, Intel Xeon)."]}